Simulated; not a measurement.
{"formula": "CaIrAl5", "space_group": "P4/mmm", "property": "Mössbauer parameters", "of": {"nucleus": "193Ir"}, "method": {"name": "r²SCAN", "program": "dft", "known_error": "These runs use's own PAW data, which differ from the ground state's."}, "notes": ["Spin–orbit coupling is left out, which can move the gradients at and beside Ir. In our tests it moved some heavy elements' by next to nothing, and Bi's in Bi₂Se₃ by over half."], "structure": {"cell": {"a": 4.307, "c": 6.855}, "sites": [["Ca", "1a", 0, 0, 0], ["Ir", "1b", 0, 0, 0.5], ["Al", "1c", 0.5, 0.5, 0], ["Al", "4i", 0, 0.5, 0.3051]], "relaxed_in": "r²SCAN", "starting_structure": "a calculated one from the Alexandria database"}, "values": {"sites": {"Ir": {"isomer_shift_mm_per_s": 0.82, "quadrupole_splitting_mm_per_s": 0.69, "Vzz_1e21_V_per_m2": 4.45, "asymmetry": 0, "Vzz_axis": "along c"}}}, "ground_state": {"method": "r²SCAN", "program": "dft", "energy_above_hull_meV_per_atom": 72, "magnetic_order": "none"}, "notes_on_the_results": {"notes": ["The parameters are for atoms at rest. Velocities are for the γ ray of 73 keV. The splitting has the sign of eQVzz, for the ground level's tabulated quadrupole moment Q of +751 mb (Stone, IAEA, INDC(NDS)-0833, 2021).", "At Ir, a coarser mesh of k-points changes the quadrupole splitting by 0.04 mm/s.", "By Löwdin's projections in the DFT code, Ir's d orbitals hold 8.21 electrons, and dxy + dx²−y² − (dxz + dyz)/2 − dz² is −0.03, with z along the axis of Vzz. These counts move charge from anions to cations, so they compare only between sites with like neighbours, and to about 0.03 electron. A positive imbalance makes Vzz more positive, but uneven p orbitals, which aren't counted, often outweigh it.", "The isomer shift is against Ir metal, from the density at the nucleus by a straight line that is fitted to the measured shifts of 7 sites. So few sites make the known error itself unsure, and five of them are complex ions, which we calculated in salts of our own choice."]}, "run_times": {"this_property": ["r²SCAN single point with electric field gradients (7 atoms, 3,072 k-points): 58 s on 4 vCPUs (Intel Xeon).", "r²SCAN single point with electric field gradients on a coarser k-mesh as a check (7 atoms, 1,440 k-points): 22 s on 4 vCPUs (Intel Xeon).", "r²SCAN single point (7 atoms, 640 k-points): 7 s on 4 vCPUs (AMD EPYC).", "Together these used 5.8 vCPU-minutes."]}}